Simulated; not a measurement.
{"formula": "CsRbB2Cl8", "space_group": "P-3", "property": "relaxed structure and formation energy", "method": {"name": "r²SCAN+rVV10", "program": "dft"}, "notes": ["The hull is built from a list of measured and predicted phases of these elements, in the same method. Most of those were relaxed by a learned potential and then loosely by DFT, which in a few left the potential's cell as it was.", "A label such as Cl1 counts that element's sites, in the structure's order.", "The formation energy is relative to bcc Cs, bcc Rb, α-rhombohedral B and Cl₂ molecules.", "Our list of phases has no other structure of this formula, so none was compared.", "The gap of a halide in r²SCAN+rVV10 is typically 25 to 35% too narrow, by our tests."], "values": {"formation_energy_eV_per_atom": -1.619, "energy_above_hull_meV_per_atom": 19, "cohesive_energy_eV_per_atom": 3.68, "band_gap_eV": 6.46, "gap_is_direct": true, "least_direct_gap_eV": 6.46, "density_g_per_cm3": 2.64, "volume_Å3_per_atom": 27.45, "magnetic_order": "none", "dimensions_of_bonding": 3, "is_polar": false, "nearest_neighbours_Å": {"B–Cl": 1.85, "Rb–Cl": 3.29, "Cs–Cl": 3.63}, "neighbours": {"Cs": "12 Cl (6 at 3.63 and 6 at 3.79 Å) [distorted CsCl₁₂ cuboctahedron]", "Rb": "6 Cl at 3.29 Å [RbCl₆ octahedron, angles 85 to 95°]", "B": "4 Cl (1 at 1.85 and 3 at 1.86 Å)", "Cl1": "1 B at 1.85 Å and 3 Cs at 3.63 Å", "Cl2": "1 B at 1.86 Å, 1 Rb at 3.29 Å and 1 Cs at 3.79 Å"}, "shortest_distances_of_other_pairs_Å": {"Cs–B": 4.22}, "lowest_mixture_of_other_formulas": [{"formula": "CsBCl4", "space_group": "Pnma", "share_of_atoms": 0.5, "formation_energy_eV_per_atom": -1.653, "structure_is_by_analogy": true}, {"formula": "RbBCl4", "space_group": "Pnma", "share_of_atoms": 0.5, "formation_energy_eV_per_atom": -1.622, "structure_is_from": "OQMD"}], "energy_above_that_mixture_meV_per_atom": 19}, "structure": {"cell": {"a": 6.254, "c": 9.726}, "sites": [["Cs", "1a", 0, 0, 0], ["Rb", "1b", 0, 0, 0.5], ["B", "2d", "1/3", "2/3", 0.2247], ["Cl", "2d", "1/3", "2/3", 0.0342], ["Cl", "6g", 0.0265, 0.4214, 0.2876]], "relaxed_in": "r²SCAN+rVV10", "before_relaxation": {"source": "a calculated one from the Alexandria database", "space_group": "P-3", "cell": {"a": 6.427, "c": 10.676}, "sites": [["Cs", "1a", 0, 0, 0], ["Rb", "1b", 0, 0, 0.5], ["B", "2d", "1/3", "2/3", 0.2333], ["Cl", "2d", "1/3", "2/3", 0.0583], ["Cl", "6g", 0.0409, 0.4142, 0.2898]]}}, "notes_on_the_results": {"notes": ["DFT reaches this structure both by itself and after a learned potential has taken the relaxation's first steps. No distortion of lower symmetry was looked for, except any that an order of spins or orbitals brings, so the crystal may be unstable against one.", "No moments survive from a start with parallel spins.", "The band gap is direct, at Γ."], "on_the_method": {"known_error": "On compounds with a large volume per atom in our tests, it missed measured formation enthalpies by 0.06 eV per atom and volumes by 1.7% on average. Its competing phases and elements may have used any of our builds. Put on one zero, their energies agreed within 0.13 meV per atom in nine of ten, but about one magnetic run in fifty ended in another state."}}, "run_times": {"relaxation_and_ground_state": ["The learned potential PET-MAD, first guess at the structure, which DFT may not use (12 atoms): 13 s on 4 vCPUs (AMD EPYC).", "r²SCAN+rVV10 single point, 2 runs (12 atoms, spin-polarised): 26 s (36 k-points) and 29 s (24 k-points) on 4 vCPUs (Intel Xeon).", "r²SCAN+rVV10 single point (12 atoms, 150 k-points): 7 s on 16 vCPUs (Intel Xeon).", "r²SCAN+rVV10 relaxation, 2 runs (12 atoms): 7 s (32 k-points, 2 steps) and 11 s (36 k-points, 7 steps) on 16 vCPUs (Intel Xeon).", "r²SCAN+rVV10 relaxation (12 atoms, 18 k-points, 6 steps): 34 s on 4 vCPUs (Intel Xeon).", "r²SCAN+rVV10 single point with band energies (12 atoms, 36 k-points, bands at 38 k-points): 8 s on 16 vCPUs (Intel Xeon).", "r²SCAN+rVV10 single point with band energies (12 atoms, 36 k-points, bands at 3 k-points): 13 s on 4 vCPUs (Intel Xeon).", "Together these used 16 vCPU-minutes."]}}